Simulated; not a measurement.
{"formula": "Cu2CdO4", "space_group": "I4_1/amd", "property": "Seebeck coefficient against doping and temperature", "of": {"carriers": "electrons"}, "method": {"name": "Boltzmann equation at a constant relaxation time, on HSE06's bands with spin–orbit coupling, as our own script fitted them to its levels and r²SCAN's", "program": "The DFT code and BoltzTraP2 26.3.1", "known_error": "In our tests on 16 doped crystals with gaps under 1 eV in r²SCAN, it missed 66 measured coefficients by 20 μV/K in the median, and nine in ten by under 70."}, "notes": ["BoltzTraP2 interpolated the bands from 159 k-points that symmetry leaves distinct, and misses further points near the edges by about 3 meV.", "Each mass is that of one parabolic band with as many electrons and the same conductivity or Seebeck coefficient.", "While one sign of carrier conducts, the coefficient depends on how the relaxation time changes with energy, and not on its length. The second set of values has scattering in proportion to the density of states, which in doped crystals missed measurements by more, nearly always falling short, and sometimes had the wrong sign.", "Doping only moves the Fermi level in the static crystal's bands, which is crude at 10²¹ per cm³. Phonon drag and polarons are left out, and whether the crystal can be so doped or so heated isn't calculated.", "The remaining notes are on the crystal's structure and ground state.", "The gap of an oxide of Zn, Cd, In or tetravalent Sn in r²SCAN is often half the real one."], "caution": "Some of these results are doubtful; see the notes after them.", "values": {"net_doping_per_cm3": [1e+18, 1e+19, 1e+20, 1e+21], "seebeck_coefficient_microvolt_per_K": {"300 K": [-643, -445, -245, -76], "600 K": [-715, -517, -320, -139], "900 K": [-765, -567, -370, -182]}, "seebeck_coefficient_with_scattering_by_density_of_states_microvolt_per_K": {"300 K": [-630, -431, -230, -59], "600 K": [-686, -487, -289, -101], "900 K": [-724, -526, -328, -136]}, "seebeck_coefficient_by_axis_microvolt_per_K": {"a": {"300 K": [-644, -445, -245, -76], "600 K": [-715, -517, -320, -139], "900 K": [-765, -567, -370, -182]}, "c": {"300 K": [-614, -415, -220, -77], "600 K": [-702, -504, -308, -137], "900 K": [-752, -554, -356, -168]}}, "conductivity_over_relaxation_time_1e18_per_ohm_m_s": {"300 K": [0.026, 0.26, 2.6, 24], "600 K": [0.025, 0.25, 2.5, 24], "900 K": [0.024, 0.24, 2.4, 23]}, "conductivity_over_relaxation_time_by_axis_1e18_per_ohm_m_s": {"a": {"300 K": [0.039, 0.39, 3.9, 36], "600 K": [0.037, 0.37, 3.7, 36], "900 K": [0.036, 0.36, 3.6, 35]}, "c": {"300 K": [0.00042, 0.0042, 0.04, 0.29], "600 K": [0.00034, 0.0034, 0.034, 0.31], "900 K": [0.00031, 0.0031, 0.031, 0.29]}}, "fermi_level_above_the_conduction_band_bottom_eV": {"300 K": [-0.14, -0.08, -0.02, 0.1], "600 K": [-0.32, -0.2, -0.08, 0.09], "900 K": [-0.52, -0.34, -0.16, 0.06]}, "conductivity_mass_in_electron_masses": {"300 K": [1.1, 1.1, 1.1, 1.2], "600 K": [1.1, 1.1, 1.1, 1.2], "900 K": [1.2, 1.2, 1.2, 1.2]}, "seebeck_mass_in_electron_masses": {"300 K": [3.2, 3.2, 3.0, 2.6], "600 K": [2.8, 2.8, 2.8, 2.7], "900 K": [2.7, 2.7, 2.7, 2.7]}, "highest_power_factor_over_relaxation_time_1e10_W_per_m_K2_s": {"300 K": 18, "600 K": 46, "900 K": 77}, "doping_at_that_power_factor_per_cm3": {"300 K": 2e+20, "600 K": 1e+21, "900 K": 1e+21}, "seebeck_coefficient_at_that_power_factor_microvolt_per_K": {"300 K": -172, "600 K": -139, "900 K": -182}, "gap_of_these_bands_eV": 2.4}, "structure": {"origin_choice": 2, "cell": {"a": 5.452, "c": 11.532}, "sites": [["Cu", "8c", 0, 0, 0], ["Cd", "4b", 0, 0.25, 0.375], ["O", "16h", 0, 0.0279, 0.7609]], "relaxed_in": "r²SCAN", "starting_structure": "a calculated one from the Alexandria database"}, "ground_state": {"method": "r²SCAN", "program": "dft", "energy_above_hull_meV_per_atom": 76, "magnetic_order": "none"}, "notes_on_the_results": {"notes": ["The bands are r²SCAN's, corrected by a fit to HSE06's own levels at 60 k-points. Near the edges the fit misses a point that is left out of it by about 21 meV, on average.", "The bands have a gap of 2.40 eV, against a gap of 0.80 eV in r²SCAN with spin–orbit coupling.", "Within 0.3 eV of their bottom, the conduction bands have minima at the zone-boundary point k = (0.5, 0.5, 0) (one valley, shared by 2 bands) and at the zone-boundary point k = (0.5, 0.5, 0.5) (one valley, shared by 2 bands, 0.20 eV higher). Here k is in the reciprocal axes of the conventional cell. Near the valence band's top the fit misses one of HSE06's own levels by 99 meV. Valleys with a barrier of under 15 meV between them count as one.", "The values without an axis are for grains of all orientations side by side. It can conduct under 5% as well along c as it does at best, so the coefficient there is of little use.", "The highest power factor is sought among the dopings of 10¹⁷ to 10²¹ per cm³ that give the coefficient the carriers' own sign, and leave the Fermi level within 0.5 eV of the gap. At 600 and 900 K it is still rising at one of those limits.", "The remaining notes are on the crystal's structure and ground state.", "The crystal lies 76 meV per atom above another structure of this formula, one from the Materials Project in space group I4_1/a."]}, "run_times": {"this_property": ["r²SCAN+SOC single point with band energies, 6 runs (14 atoms, 147 k-points): from 10 s (bands at 6 k-points) to 23 s (bands at 65 k-points) on 16 vCPUs (AMD EPYC), summing to 1.7 min.", "Gaussian-process model of a hybrid's correction to the bands, 5 runs: 1 to 2 s each on 4 vCPUs (Intel Xeon), summing to 8 s.", "HSE06+SOC single point with band energies, 5 runs (14 atoms, 3×3×3 k-mesh, light settings): from 66 s to 80 s (both of those: bands at 12 k-points) on 16 vCPUs (AMD EPYC), summing to 6.2 min.", "BoltzTraP2, band interpolation and Boltzmann transport (14 atoms, 19 bands, 159 irreducible k-points): 7 s on 4 vCPUs (Intel Xeon).", "BoltzTraP2, band interpolation and search for valleys (14 atoms, 19 bands, 159 irreducible k-points): 3 s on 4 vCPUs (Intel Xeon).", "Together these used 2.1 vCPU-hours."]}}